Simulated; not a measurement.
{"formula": "Bi4Ti3O12", "space_group": "Aea2", "property": "spontaneous polarisation and its reversal", "method": {"name": "r²SCAN, by the Berry phase along a path from a relaxed non-polar structure, at 0 K", "program": "The DFT code, with our own scripts for that structure, the path, the branch and the barrier", "known_error": "In our tests on 22 ferroelectric phases, the polarisation at 0 K was typically 28% from the one measured at finite temperature and usually too high, by half or more in all five with barriers under 5 meV per atom. At worst it was 6.6 times the measured one in SrBi₂Ta₂O₉ and 3.5 times in Sn₂P₂S₆, or 1.9 and 2.3 times other published values, which we took up only after seeing those misses. No measurement tests the barrier or the field."}, "notes": ["The polarisation is the change from the reference, a non-polar structure halfway to the reversed crystal, on the one branch that the Berry phase follows over 7 points of a path from there to the crystal, which are interpolated and not relaxed. It is the charge that this route carries, and one that moves other atoms, or turns whole molecules, can give another size or the opposite sign.", "The reference was relaxed with its symmetry held, and is given with its own axes, origin and order of sites.", "The shifts of the crystal's sites run from the reference to the crystal, and are measured from the mean of the O atoms.", "The reference is the top of the path. Another route could be easier.", "The ideal field comes from the path's steepest slope of the energy against the polarisation, with the whole crystal turning over at once. Real crystals switch at far lower fields, by moving the walls between domains, if they don't break down first.", "Of four far references that were found, DFT was given only the one that a learned potential, PET-OMat, chose after relaxing each itself. No value here is the potential's.", "Where a cation has a lone pair, as Pb, Bi and Sn can, r²SCAN can greatly overstate the polar distortion, as it did in PbTiO₃ and Sn₂P₂S₆.", "The values leave out spin–orbit coupling.", "The remaining notes are on the crystal's structure and ground state.", "With spin–orbit coupling a gap in r²SCAN is usually too narrow, so it needn't be nearer the real one than the gap without."], "caution": "Some of these results are doubtful; see the notes after them.", "structure": {"cell": {"a": 5.425, "b": 33.003, "c": 5.478}, "sites": [["Bi", "8b", 0.0006, 0.0662, 0], ["Bi", "8b", 0.023, 0.2114, 0.0219], ["Ti", "4a", 0, 0, 0.4551], ["Ti", "8b", 0.002, 0.3723, 0.9498], ["O", "8b", 0.0578, 0.1801, 0.4408], ["O", "8b", 0.0701, 0.4416, 0.9042], ["O", "8b", 0.2059, 0.3766, 0.6389], ["O", "8b", 0.2272, 0.11, 0.7009], ["O", "8b", 0.2387, 0.2501, 0.7443], ["O", "8b", 0.2454, 0.0092, 0.1687]], "relaxed_in": "r²SCAN", "starting_structure": "a calculated one from the Materials Project"}, "values": {"spontaneous_polarisation_μC_per_cm2": 64.1, "switching_barrier_upper_bound_meV_per_atom": 24.0, "polar_well_depth_upper_bound_meV_per_atom": 24.0, "ideal_switching_field_upper_bound_MV_per_cm": 7.2, "its_components_along_the_axes_μC_per_cm2": {"c": 64.1}, "quanta_between_branches_μC_per_cm2": {"c": 17.9}, "shifts_along_the_polarisation_Å": {"Bi1": 0.37, "Bi2": 0.49, "Ti1": 0.12, "Ti2": 0.09, "O1": 0.04, "O2": -0.16, "O3": -0.24, "O4": 0.1, "O5": 0.34, "O6": -0.08}, "reference_band_gap_eV": 2.4, "reference_energy_above_the_crystal_meV_per_atom": 24.0, "reference_structure": {"space_group": "Cmce", "cell": {"a": 5.405, "b": 32.837, "c": 5.439}, "sites": [["Bi", "8f", 0, 0.0657, 0.4933], ["Bi", "8f", 0, 0.2112, 0.4724], ["Ti", "4a", 0, 0, 0], ["Ti", "8f", 0, 0.1276, 0.9955], ["O", "8e", 0.25, 0.0124, 0.25], ["O", "8e", 0.25, 0.1084, 0.25], ["O", "8e", 0.25, 0.2502, 0.25], ["O", "8e", 0.25, 0.3763, 0.25], ["O", "8f", 0, 0.0575, 0.919], ["O", "8f", 0, 0.1801, 0.0688]]}}, "measured": ["Measured on Bi4Ti3O12 (Pc): electric polarisation 50 μC/cm² (on a single crystal).", "Measured on Bi4Ti3O12 (ferroelectric monoclinic B1a1, Pc): spontaneous polarisation 50 μC/cm²."], "ground_state": {"method": "r²SCAN", "program": "dft", "energy_above_hull_meV_per_atom": 0, "magnetic_order": "none"}, "notes_on_the_results": {"notes": ["The path has a gap at every point that was calculated.", "Another reference, in space group Ccce, lies 44.9 meV per atom above the crystal. Its unrelaxed path's barrier is 44.9 meV per atom. It gives the same polarisation.", "The search went on to far references, which take a large shear, or a shift of over 1.2 Å for some atom or 0.56 Å as a root mean square. Their paths' values are printed only for comparison, since a real crystal may well not switch by so long a route.", "A far one, in space group P2_1/c, lies 295 meV per atom above the crystal. Its unrelaxed path's barrier is 606 meV per atom, and it carries 19.4 μC/cm².", "The remaining notes are on the crystal's structure and ground state.", "The ground state's band edges weren't searched for again with spin–orbit coupling, so its gap with that may be too wide.", "Without spin–orbit coupling, a wide gap in r²SCAN of an oxide of Bi is typically within about 10% of the measured edge of absorption."]}, "run_times": {"this_property": ["r²SCAN relaxation, 5 runs (38 atoms): from 16 s (40 k-points, 2 steps) to 37 s (24 k-points, 14 steps) on 16 vCPUs (AMD EPYC), summing to 2.1 min.", "r²SCAN single point, 2 runs (38 atoms): 18 s (100 k-points) and 23 s (80 k-points) on 16 vCPUs (AMD EPYC).", "r²SCAN single point with band energies, 6 runs (38 atoms): from 11 s (36 k-points, bands at 4 k-points) to 42 s (50 k-points, bands at 102 k-points) on 16 vCPUs (AMD EPYC), summing to 2.3 min.", "r²SCAN single point with Berry-phase polarisation, 23 runs (38 atoms, 5×5×5 k-mesh): 94 s to 3.7 min each on 16 vCPUs (AMD EPYC), summing to 58 min.", "The learned potential PET-OMat, screening of polarisation-switching paths (38 atoms, 4 paths): 51 s on 4 vCPUs (AMD EPYC).", "Together these used 17 vCPU-hours."]}}